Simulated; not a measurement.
{"formula": "Ti2MnCoIr2Al2", "space_group": "P-4m2", "property": "magnetic ground state among collinear orders", "method": {"name": "r²SCAN", "program": "dft", "known_error": "On metals of V to Ni other than oxides and halides in our tests, it told rightly whether a magnet has a net moment or is an antiferromagnet in 82 of 96, made strong magnets' net moments 14% too large on average, and gave moments to 13 of 22 that have no magnetic order. Its competing phases and elements may have used any of our builds. Put on one zero, their energies agreed within 0.13 meV per atom in nine of ten, but about one magnetic run in fifty ended in another state."}, "notes": ["The moments are spins alone, and a site's is that within a sphere whose radius is about 0.4 of its atom's shortest bond.", "A label such as Ir1 counts that element's sites, in the structure's order.", "The values with spin–orbit coupling rest on a further run, with no atom moved and the spins started along c. All the others leave it out.", "Moments that are too large can reverse the polarisation's sign, as they do in iron.", "In our tests r²SCAN made most magnetic metals' net moments too large, a few by over half. A weak moment can be several times too large, and even a large one may not be real."], "caution": "Some of these results are doubtful; see the notes after them.", "structure": {"cell": {"a": 4.26, "c": 6.132}, "sites": [["Ti", "2g", 0, 0.5, 0.2571], ["Mn", "1a", 0, 0, 0], ["Co", "1c", 0.5, 0.5, 0.5], ["Ir", "1b", 0.5, 0.5, 0], ["Ir", "1d", 0, 0, 0.5], ["Al", "2g", 0, 0.5, 0.7417]], "relaxed_in": "r²SCAN", "starting_structure": "a calculated one from the Open Quantum Materials Database"}, "values": {"magnetic_order": "ferrimagnetic", "kind_of_order_is_decided_in_this_method": true, "net_moment_μB_per_formula_unit": 1.72, "magnetisation_T": 0.18, "site_moments_μB": {"Ti": -0.16, "Mn": 3.47, "Co": -1.58, "Ir1": 0.12}, "spin_polarisation_at_fermi_level_percent": -33, "with_spin_orbit": {"sizes_of_spin_moments_μB": {"Ti": 0.16, "Mn": 3.46, "Co": 1.58}, "net_spin_moment_μB_per_formula_unit": 1.71}, "without_it_on_the_same_k_points": {"sizes_of_spin_moments_μB": {"Ti": 0.16, "Mn": 3.46, "Co": 1.58}, "net_spin_moment_μB_per_formula_unit": 1.7}, "list_of_orders": [{"order": "the ground state's order (spins opposed in none of the Mn–Mn pairs at 4.26 Å, all of the Co–Mn pairs at 4.30 Å and none of the Mn–Mn pairs at 6.13 Å)", "energy_meV_per_magnetic_atom": -149}, {"order": "spins opposed in all of the Mn–Mn pairs at 4.26 Å, half of the Co–Mn pairs at 4.30 Å and none of the Mn–Mn pairs at 6.13 Å", "energy_meV_per_magnetic_atom": -90}, {"order": "spins opposed in all of the Mn–Mn pairs at 4.26 Å, half of the Co–Mn pairs at 4.30 Å and all of the Mn–Mn pairs at 6.13 Å", "energy_meV_per_magnetic_atom": -47}, {"order": "parallel spins", "energy_meV_per_magnetic_atom": 0}]}, "ground_state": {"method": "r²SCAN", "program": "dft", "energy_above_hull_meV_per_atom": 0}, "notes_on_the_results": {"notes": ["By their coarse meshes of k-points, the list's energies can be several meV off.", "The polarisation is averaged over about 0.1 eV, and is negative since it favours the minority spin.", "Spins are parallel out to 4.26 Å, and opposed in all of the Co–Mn pairs at 4.30 Å and in none of the Co–Co pairs at 6.02 Å.", "This is the lowest state found from 21 collinear starts. The list's distances and energies, per Mn or Co atom, are from rougher runs with fewer k-points, on one structure close to the final one. With the two compared states relaxed and with the full k-points, this state lies 151 meV per Mn or Co atom below parallel spins. The list leaves out further states, from −28 up."]}}